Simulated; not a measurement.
{"formula": "In5Sn", "space_group": "C2/m", "property": "orbital make-up of the electronic states", "method": {"name": "r²SCAN, with Löwdin's projections of the states", "program": "our DFT code", "known_error": "In our tests on 61 crystals, our DFT code and VASP agreed within 0.05 eV on a centre and 1 point on a share nine times in ten, but another choice of orbitals often changes a share by 10 to 60% of itself, and typically moves a centre by 0.1 eV, or by 0.3 for an early metal's d and 0.7 for a metal's p."}, "notes": ["Our DFT code projects the states on free atoms' orbitals, made orthogonal by Löwdin's method, and our own script averages over energy, so counts and shares are approximate.", "A shell's centre is the mean energy of the middle 80% of its filled states, over all its element's atoms, and its marks are the means around their 10% and 90% points. Its count includes its share of the bonds, so a formally empty shell has one too.", "Energies are from the Fermi level, and states are counted down to −17 eV. A shell may have gaps between its marks, so its centre is a mean and needn't be a level. Weight in a distant band can pull a mark far out, and the centre too.", "Densities of states are of both spins, and are converged to about 5%, except beside narrow peaks and in dips. Those at the Fermi level are averaged over about 0.1 eV, so beside a steep edge they take in its tail.", "The rest of the states lies in shells that aren't named, such as most elements' outer s, or in no orbital, as between the atoms.", "These states are calculated without spin–orbit coupling, which would split In 5p and Sn 5p.", "The remaining notes are on the crystal's structure and ground state.", "r²SCAN puts grey tin, the reference for Sn, about 0.1 eV per atom too far below white tin, the metal (against the real difference in Mehl et al., arXiv:2010.07168). So a metal's formation energy can be about 0.1 eV too high for each Sn atom, as our fit to measured intermetallics also finds, with a wide scatter. That changes its energy above the hull only where elemental Sn is a competing phase."], "caution": "The crystal's structure or ground state is in some doubt; see the notes after the results.", "structure": {"cell": {"a": 5.485, "b": 9.904, "c": 7.286, "beta": 124.93}, "sites": [["In", "2a", 0, 0, 0], ["In", "4g", 0, 0.3339, 0], ["In", "4h", 0, 0.1677, 0.5], ["Sn", "2d", 0, 0.5, 0.5]], "relaxed_in": "r²SCAN", "starting_structure": "a calculated one from the Alexandria database"}, "values": {"filled_shells": {"In 5s": {"electrons_per_atom": 1.3, "centre_eV": -4.79, "lower_mark_eV": -8.4, "upper_mark_eV": -1.2}, "In 5p": {"electrons_per_atom": 1.7, "centre_eV": -3.43, "lower_mark_eV": -8.1, "upper_mark_eV": -0.5}, "Sn 5s": {"electrons_per_atom": 1.5, "centre_eV": -6.68, "lower_mark_eV": -9.4, "upper_mark_eV": -2.0}, "Sn 5p": {"electrons_per_atom": 2.4, "centre_eV": -2.92, "lower_mark_eV": -6.9, "upper_mark_eV": -0.5}}, "states_at_the_fermi_level_per_eV_per_atom": 0.43, "mean_states_per_eV_per_atom_in_ranges_from_the_fermi_level": {"−1.5 to 0 eV": 0.47, "−0.3 to 0 eV": 0.42, "0 to 0.3 eV": 0.43, "0 to 1.5 eV": 0.47}, "shares_at_the_fermi_level_percent": {"In 5p": 60, "In 5s": 19, "Sn 5p": 16, "Sn 5s": 3, "the rest": 2}, "states_at_the_fermi_level_per_eV_per_atom_of_its_element": {"In 5s": 0.099, "In 5p": 0.3, "Sn 5s": 0.072, "Sn 5p": 0.41}}, "ground_state": {"method": "r²SCAN", "program": "our DFT code", "energy_above_hull_meV_per_atom": 38, "magnetic_order": "none"}, "notes_on_the_results": {"notes": ["Within 1.5 eV of the Fermi level the density of states, per eV and atom and averaged over about 0.1 eV, is highest (0.54) at +1.30 eV. Within 1.5 eV of the Fermi level it is lowest (0.42) at −1.45 eV.", "The remaining notes are on the crystal's structure and ground state.", "The crystal's relaxation moved far from the starting structure."]}, "run_times": {"this_property": ["Our DFT code, r²SCAN single point with density of states (6 atoms, 384 k-points, 2,156-point k-mesh for the density of states): 26 s on 16 vCPUs (AMD EPYC)."]}}